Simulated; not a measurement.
{"material": "amorphous Hf₆₈Ta₃₂ oxide", "family": "amorphous high-κ oxides", "design": {"base": "Hf", "second": "Ta", "second_percent": 32, "third": null, "third_percent": 0, "fourth": null, "fourth_percent": 0, "nitrogen": 0}, "nominal_atomic_percent": {"Hf": 21.52, "O": 68.35, "Ta": 10.13}, "method": "One cell of this glass, which learned potentials quenched from the melt and DFT then relaxed. One cell's values scatter about the glass's. Springs kept the hot anions from pairing. So fast a quench leaves more disorder than a real glass has, and the composition may really crystallise or unmix. VASP then calculated the cells in r²SCAN+rVV10 at one k-point, without spin. A cell counts as relaxed if no force is over 0.15 eV/Å. A learned potential proposes how the ions follow a strain or a field, and directions in which it slides are pinned. That can leave one cell's modulus a fifth too high. The moduli are Voigt's averages, an upper bound. Neighbours are counted within 1.32 times the cation's usual distance to its three nearest anions, and their means are over the cations. The mean bond length averages each kind of bond's median. The formation energy is from the elements' crystals and molecules, whose runs had their own cutoff and k-meshes, with no correction. The electrons' responses are plain r²SCAN's. The spectrum is of independent electrons on a finer mesh, with the empty bands raised by HSE06's shift. Tauc's line is fitted where α is 30,000 to 200,000 per cm, and no gap is given where it ends well below the cells' lowest transitions. The index is at 633 nm, from ε∞ in a finite field, with that spectrum's dispersion.", "check_against_measurements": {"summary": "Against measurements on dense films and bulk glasses of oxides and oxynitrides, this method's mean error, and its root-mean-square error in a change, were: density 1% low and 5% (45 cases); Young's modulus 18% low and 21% (29 cases); index 1% high and 3% (34 cases); dielectric constant κ 3% low and 37% (76 cases); Tauc gap 13% low and 23% (31 cases, and 1 with no value). Over amorphous materials of all sorts, they were 1% high and 2% for 50 bond lengths, and 1% high and 13% for 53 coordination numbers. No formation energy or thermal conductivity was compared.", "properties": {"density": {"bar": "met", "least_change_taken_as_resolved": "12%"}, "Young's modulus": {"bar": "missed, with an error in a change of 21% (23% among films), against a bar of 11% and 64% for predicting no change", "least_change_taken_as_resolved": "26%"}, "refractive index": {"bar": "missed, with an error in a change of 4.1% among films, against a bar of 3.5% and 19% for predicting no change", "least_change_taken_as_resolved": "7%"}, "dielectric constant κ": {"bar": "missed, with an error in a change of 37% (45% among films), against a bar of 15% and 90% for predicting no change", "least_change_taken_as_resolved": "57%"}, "Tauc gap": {"bar": "missed, with an error in a change of 23%, against a bar of 9% and 39% for predicting no change", "least_change_taken_as_resolved": "26%"}, "mean bond length": {"bar": "missed, with an error in a change of 2.7% among films, against a bar of 2% and 22% for predicting no change", "least_change_taken_as_resolved": "4%"}, "mean coordination number": {"bar": "missed, with an error in a change of 13% (15% among films), against a bar of 10% and 69% for predicting no change", "least_change_taken_as_resolved": "17%"}}}, "atoms_in_the_cell": {"Hf": 22, "O": 69, "Ta": 10}, "density_g_per_cm3": 9.035, "youngs_modulus_gpa": 128.386, "mean_coordination": 6.375, "mean_bond_length_angstrom": 2.083, "formation_energy_ev_per_atom": -3.484, "static_dielectric_constant": 19.372, "refractive_index": 2.117, "tauc_gap_ev": 4.983, "bulk_modulus_gpa": 109.853, "shear_modulus_gpa": 49.182, "electronic_dielectric_constant": 4.333, "hse06_gap_between_levels_at_gamma_ev": 4.791, "failures": [], "structure_from_the_learned_potential": {"cubic_cell_side_angstrom": 10.846, "positions_angstrom": {"Hf": [[8.959, 10.548, 2.469], [0.74, 9.775, 4.682], [4.332, 9.581, 5.865], [1.632, 3.371, 5.746], [0.966, 10.779, 10.432], [4.183, 10.547, 1.85], [4.786, 7.373, 9.085], [5.752, 1.322, 8.083], [6.566, 4.976, 7.24], [5.81, 2.253, 0.707], [0.772, 3.216, 10.574], [4.327, 7.225, 2.001], [2.556, 1.08, 7.73], [7.159, 8.3, 0.863], [1.719, 8.558, 7.444], [9.628, 7.647, 6.756], [1.182, 6.661, 9.965], [2.061, 6.602, 4.661], [6.836, 5.307, 10.532], [8.97, 3.199, 1.832], [9.924, 6.854, 2.723], [9.454, 4.527, 4.787]], "O": [[6.21, 0.956, 6.188], [6.65, 6.586, 8.595], [7.44, 0.462, 3.67], [0.874, 8.628, 10.334], [1.541, 1.681, 0.976], [2.744, 7.217, 0.625], [5.222, 0.412, 0.329], [5.344, 6.658, 0.188], [7.727, 4.357, 8.958], [0.635, 7.892, 5.724], [0.048, 10.012, 1.385], [3.239, 1.956, 5.874], [0.366, 7.147, 8.139], [9.072, 5.082, 2.725], [1.206, 1.69, 9.342], [1.831, 10.238, 8.629], [3.115, 8.795, 2.644], [2.268, 10.22, 6.105], [9.653, 2.288, 10.798], [4.415, 1.843, 2.21], [6.319, 6.84, 2.795], [8.844, 6.807, 4.698], [5.315, 8.522, 7.46], [5.726, 8.773, 4.673], [6.189, 6.034, 5.569], [5.731, 2.823, 4.445], [7.212, 3.896, 1.05], [9.792, 10.103, 4.201], [8.892, 1.049, 5.992], [3.154, 7.924, 5.956], [0.722, 1.481, 6.667], [10.011, 1.466, 2.518], [5.475, 9.01, 1.742], [5.046, 3.866, 10.494], [9.952, 0.059, 9.337], [0.251, 5.788, 4.113], [6.87, 1.928, 9.741], [8.358, 3.048, 3.799], [7.96, 3.706, 6.209], [0.276, 6.856, 1.094], [8.879, 8.262, 8.59], [2.302, 4.597, 10.104], [8.818, 5.82, 7.12], [8.097, 6.613, 0.404], [8.512, 8.455, 2.483], [8.218, 10.053, 0.409], [2.388, 3.317, 7.739], [10.591, 4.758, 9.496], [0.093, 3.122, 4.316], [2.442, 5.112, 5.786], [2.612, 10.118, 0.642], [4.316, 10.834, 7.531], [3.402, 6.146, 3.304], [2.531, 3.03, 3.71], [7.482, 10.781, 8.429], [2.795, 7.478, 8.813], [10.682, 4.161, 6.566], [3.979, 1.894, 9.1], [6.235, 8.76, 9.861], [0.188, 3.701, 1.611], [9.305, 2.313, 8.281], [0.752, 8.218, 3.257], [4.29, 0.072, 4.085], [10.51, 9.736, 6.866], [7.754, 8.449, 6.309], [7.729, 1.445, 1.269], [4.504, 5.481, 8.244], [5.452, 3.298, 7.622], [1.506, 0.481, 3.562]], "Ta": [[10.045, 0.707, 7.377], [6.908, 7.354, 4.516], [0.965, 2.12, 2.786], [4.134, 1.968, 4.171], [9.462, 4.207, 8.057], [7.218, 8.875, 8.165], [1.494, 8.571, 1.439], [3.769, 3.866, 8.94], [8.397, 0.888, 10.245], [7.414, 1.771, 4.961]]}}, "structure_relaxed_by_dft": {"cubic_cell_side_angstrom": 10.793, "positions_angstrom": {"Hf": [[8.885, 10.499, 2.492], [0.778, 9.735, 4.653], [4.342, 9.583, 5.839], [1.624, 3.376, 5.728], [0.937, 10.714, 10.385], [4.13, 10.517, 1.851], [4.77, 7.369, 9.022], [5.706, 1.301, 8.07], [6.528, 4.985, 7.157], [5.758, 2.274, 0.723], [0.771, 3.207, 10.521], [4.296, 7.187, 1.976], [2.529, 1.077, 7.701], [7.092, 8.248, 0.861], [1.719, 8.511, 7.396], [9.605, 7.59, 6.683], [1.169, 6.608, 9.899], [2.079, 6.571, 4.617], [6.811, 5.293, 10.472], [8.915, 3.179, 1.848], [9.883, 6.805, 2.708], [9.404, 4.514, 4.782]], "O": [[6.102, 0.883, 6.149], [6.641, 6.581, 8.528], [7.399, 0.463, 3.693], [0.851, 8.576, 10.263], [1.538, 1.672, 0.952], [2.737, 7.183, 0.598], [5.177, 0.432, 0.32], [5.345, 6.665, 0.171], [7.666, 4.342, 8.894], [0.655, 7.841, 5.673], [0.02, 9.932, 1.381], [3.235, 1.947, 5.875], [0.369, 7.077, 8.064], [9.005, 5.046, 2.736], [1.131, 1.676, 9.265], [1.776, 10.191, 8.582], [3.069, 8.742, 2.662], [2.279, 10.197, 6.083], [9.601, 2.282, 10.761], [4.388, 1.867, 2.215], [6.281, 6.797, 2.712], [8.88, 6.783, 4.685], [5.303, 8.484, 7.395], [5.697, 8.722, 4.616], [6.273, 6.023, 5.456], [5.725, 2.853, 4.473], [7.18, 3.885, 1.041], [9.77, 10.06, 4.197], [8.822, 0.984, 6.029], [3.157, 7.918, 5.88], [0.711, 1.471, 6.596], [9.966, 1.441, 2.509], [5.411, 8.985, 1.723], [5.014, 3.899, 10.444], [9.876, 0.021, 9.326], [0.28, 5.723, 4.066], [6.82, 1.947, 9.71], [8.329, 3.009, 3.811], [7.91, 3.605, 6.216], [0.281, 6.801, 1.075], [8.855, 8.184, 8.536], [2.289, 4.593, 10.04], [8.737, 5.753, 7.019], [8.088, 6.583, 0.416], [8.383, 8.393, 2.583], [8.162, 9.994, 0.459], [2.353, 3.307, 7.708], [10.519, 4.741, 9.467], [0.086, 3.091, 4.302], [2.443, 5.114, 5.792], [2.587, 10.051, 0.632], [4.271, 10.753, 7.572], [3.397, 6.06, 3.253], [2.524, 3.032, 3.718], [7.452, 10.739, 8.41], [2.78, 7.437, 8.76], [10.632, 4.15, 6.538], [3.946, 1.907, 9.075], [6.22, 8.742, 9.799], [0.19, 3.689, 1.615], [9.268, 2.281, 8.266], [0.724, 8.158, 3.234], [4.276, 0.076, 4.06], [10.5, 9.653, 6.84], [7.748, 8.448, 6.235], [7.664, 1.439, 1.292], [4.513, 5.486, 8.144], [5.419, 3.278, 7.586], [1.544, 0.468, 3.501]], "Ta": [[10.026, 0.669, 7.384], [6.948, 7.385, 4.394], [0.965, 2.126, 2.773], [4.133, 1.977, 4.18], [9.398, 4.168, 8.023], [7.209, 8.824, 8.097], [1.468, 8.514, 1.43], [3.772, 3.874, 8.867], [8.332, 0.887, 10.217], [7.377, 1.769, 5.004]]}}, "run_times": ["melt and quench on the learned potential PET-MAD-S 1.6 (with VASP's single points, to correct its pressure), 6 runs (98 to 101 atoms): 4,919 to 7,669 s each on 4 vCPUs (AMD EPYC).", "r²SCAN+rVV10 relaxation in VASP, 6 runs (98 to 101 atoms): 332 to 3,121 s each on 16 vCPUs (AMD EPYC).", "r²SCAN response to a field in VASP, 4 runs (98 to 101 atoms): 885 to 1,856 s each on 16 vCPUs (AMD EPYC, Intel Xeon).", "r²SCAN+rVV10 force constants in VASP, 4 runs (98 to 101 atoms): 463 to 893 s each on 16 vCPUs (AMD EPYC, Intel Xeon).", "r²SCAN+rVV10 elastic constants in VASP, 6 runs (98 to 101 atoms): 761 to 1,374 s each on 16 vCPUs (AMD EPYC, Intel Xeon).", "HSE06 levels in VASP, 4 runs (98 to 101 atoms): 198 to 486 s each on 16 vCPUs (AMD EPYC).", "r²SCAN optical spectrum in VASP, 4 runs (98 to 101 atoms): 645 to 1,110 s each on 16 vCPUs (AMD EPYC, Intel Xeon)."]}